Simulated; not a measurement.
{"material": "amorphous Si₇₁Zr₂₀B₉ oxide", "nominal_atomic_percent": {"B": 3.05, "O": 66.16, "Si": 24.03, "Zr": 6.77}, "how_its_cells_were_made": "The learned potential PET-MAD-S 1.6 cooled 6 melts of about 100 atoms (starting temperature 4300 to 4500 K) at 120 K/ps, with its pressure corrected to DFT's, to 45% of their starting temperature, and then to 300 K in a few ps. VASP, in r²SCAN+rVV10 without spin, then relaxed each glass's atoms and volume at 0 K. Springs kept the hot anions from pairing. So fast a quench leaves more disorder than a real glass has, and the composition may really crystallise or unmix.", "cell": "Number 3 of 6. One cell's values scatter about the glass's.", "atoms_in_the_cell": {"B": 4, "O": 68, "Si": 24, "Zr": 7}, "structure": {"method": "A learned potential's quench, last relaxed in r²SCAN+rVV10 by our DFT code.", "cubic_cell_side_angstrom": 11.337, "positions_angstrom": {"B": [[1.29, 8.44, 1.39], [9.29, 8.76, 9.99], [11.29, 5.37, 10.14], [1.52, 1.9, 1.63]], "O": [[5.81, 10.06, 4.77], [5.4, 0.91, 0.56], [7.47, 1.84, 7.67], [6.88, 8.13, 6.97], [4.18, 2.6, 4.09], [3.77, 8.69, 3.94], [0.84, 0.95, 0.84], [8.0, 5.13, 2.26], [10.15, 10.48, 2.14], [9.3, 7.45, 10.36], [8.19, 5.05, 10.99], [11.14, 4.66, 11.3], [5.6, 4.11, 5.79], [9.58, 8.06, 1.9], [5.23, 1.89, 9.11], [10.55, 4.14, 4.44], [9.19, 9.13, 8.67], [6.58, 10.93, 8.77], [2.05, 11.28, 7.44], [3.91, 10.78, 9.03], [0.04, 10.27, 4.69], [6.77, 3.16, 0.9], [3.0, 6.37, 3.34], [3.6, 11.31, 4.06], [0.97, 8.12, 2.74], [2.03, 8.82, 8.93], [9.56, 8.81, 6.03], [2.5, 8.15, 0.87], [5.2, 9.75, 10.94], [8.24, 0.02, 5.96], [0.75, 5.61, 2.22], [3.26, 4.73, 6.5], [1.0, 10.94, 9.91], [2.72, 1.6, 2.17], [10.11, 1.7, 3.6], [7.5, 1.47, 10.34], [9.44, 6.7, 4.05], [9.33, 3.07, 1.12], [9.39, 9.73, 10.97], [1.11, 6.12, 9.99], [2.41, 4.66, 0.36], [11.08, 7.49, 7.8], [7.26, 7.32, 0.65], [0.86, 3.07, 1.82], [1.71, 1.57, 4.57], [8.56, 2.75, 5.49], [0.94, 5.14, 7.32], [0.54, 6.46, 4.67], [5.29, 6.05, 7.68], [1.9, 2.63, 7.58], [3.68, 6.62, 10.29], [0.34, 9.0, 0.6], [10.85, 1.87, 6.08], [3.05, 10.8, 0.34], [10.41, 5.27, 9.11], [2.9, 4.43, 9.06], [5.74, 7.12, 3.06], [11.34, 10.04, 7.57], [4.25, 1.87, 6.61], [8.16, 8.95, 3.86], [9.93, 5.67, 6.43], [6.35, 1.64, 5.19], [4.97, 10.2, 2.17], [7.92, 0.8, 1.49], [4.66, 6.6, 5.31], [2.55, 1.69, 10.27], [7.04, 6.84, 9.36], [5.14, 8.53, 8.81]], "Si": [[6.69, 1.28, 8.95], [7.92, 6.62, 10.7], [8.1, 4.13, 1.0], [1.89, 0.44, 10.97], [10.06, 2.66, 4.91], [5.08, 2.59, 5.45], [0.97, 4.51, 1.08], [10.91, 5.88, 7.69], [7.68, 1.54, 6.09], [1.41, 6.6, 3.29], [4.58, 10.08, 3.75], [6.89, 1.6, 0.51], [10.39, 5.7, 4.87], [2.59, 5.43, 10.27], [10.12, 9.3, 1.02], [2.2, 4.19, 7.59], [4.72, 5.36, 6.33], [3.08, 1.47, 3.76], [4.66, 10.85, 0.75], [5.32, 10.1, 9.28], [1.36, 10.22, 8.49], [4.34, 7.17, 3.85], [10.25, 8.82, 7.48], [6.13, 7.34, 8.15]], "Zr": [[0.74, 0.39, 5.82], [7.72, 7.07, 2.57], [3.41, 1.46, 8.37], [10.19, 8.86, 3.9], [9.81, 1.27, 1.76], [3.29, 8.51, 10.4], [7.48, 9.54, 5.65]]}}, "density": {"method": "The volume that VASP's r²SCAN+rVV10 gave after the learned potential's quench.", "known_error": "It was 4% from the measured density (root mean square) in 45 oxide glasses and dense films.", "g_per_cm3": 2.78}, "thermal_conductivity": {"method": "Calculated by the harmonic theory of Allen and Feldman, in r²SCAN+rVV10 without spin, by our plane-wave PAW DFT code. That relaxed the cell's atoms again at its volume, to 0.003 eV/Å, and found its force constants by perturbation theory, at 500 eV and Γ. They were interpolated to 4×4×4 wavevectors, with the long-ranged forces of the Born charges. A mode's diffusivity sums its couplings to the others by the heat flux, and we gave that sum's delta function a Gaussian's standard deviation of 1.4 meV, which is four spacings of the lower half of the modes. The modes have Bose–Einstein statistics, and the structure is frozen at every temperature. Anharmonicity, the long free paths of sound waves, any electrons' heat and a film's interfaces are left out.", "known_error": "It usually reads low, and it failed its check on films. For about 55 bulk oxide glasses at room temperature, it gave a median 0.8 of the measured value, and 0.65 to 1.1 for eight in ten. About a quarter of those were measured as diffusivities, which we multiplied by our own heat capacities. For 19 oxide and nitride films the median was 0.8 too, but that range was 0.5 to 1.6, and it predicted the changes between one laboratory's films no better than assuming none. In–Zn and In–Ga–Zn oxides read 0.45 to 0.75, and no oxide of Hf or Zr could be checked. Other temperatures are nearly unchecked, and the cold values can be much lower still, as Si₃N₄'s was at 100 K.", "at_300_k_w_per_m_k": 0.735, "along_x_y_and_z_at_300_k_w_per_m_k": [0.624, 0.793, 0.787], "by_temperature_w_per_m_k": {"100 K": 0.389, "150 K": 0.525, "200 K": 0.617, "250 K": 0.684, "300 K": 0.735, "400 K": 0.806, "500 K": 0.852, "600 K": 0.883}}, "dielectric_response": {"method": "Perturbation theory in r²SCAN+rVV10 by our DFT code, on a shifted 2×2×2 mesh, with the ions' part from the harmonic modes at Γ. One soft mode can dominate that part in a cell.", "known_error": "These weren't themselves checked against measurements. In 356 oxide cells both constants were a median 2% above those of a method in VASP, whose static constant erred by about 25% against measured oxides. That one was 1.6 to 1.8 times too high for five of nine films with much La or Zr, and only 0.4 to 0.6 of the four highest measured constants, those of Nb₂O₅, SrTa₂O₆, LaLuO₃ and a bismuth borate.", "electronic_dielectric_constant": 2.55, "static_dielectric_constant": 5.88, "mean_born_charges_e": {"B": 2.17, "O": -1.76, "Si": 3.34, "Zr": 4.45}}, "run_times": ["r²SCAN+rVV10 relaxation, perturbation theory with a field and Allen–Feldman sums in our DFT code (103 atoms): 673 s on 16 vCPUs (AMD EPYC)."]}